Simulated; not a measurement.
{"material": "amorphous SiO₂/largely crystalline HfO₂ with an oxide layer of 75% Mg and 25% W", "family": "dipole layers between amorphous silica and largely crystalline hafnia", "design": {"dopant": "Mg", "codopant": "W", "share": 25}, "added_cations_1e14_per_cm2": {"Mg": 5.44, "W": 1.81}, "method": "Learned potentials made this structure. NEP89 quenched the two films, and PET-MAD relaxed them, and then, with every mass set to 25 u, melted the middle of the stack at 5000 K, held it at 3200 K for 4.5 ps, cooled it to 1400 K in 9 ps and then to 100 K, and relaxed it. r²SCAN at 500 eV (PAW, Γ point, dipole correction) then relaxed it for up to 12 steps, towards 0.12 eV/Å. Atoms tagged 0 stayed where the potentials put them, and those tagged 2 moved as one body. The undoped stacks' and crystalline oxides' values were calculated beforehand in the DFT code, with the same PAW files. A threshold shift is the vacuum step of a blank, which is the same stack with a layer of HfO₂, less this stack's.", "check_against_measurements": "This method missed its check: for six elements, differences between mean shifts were 0.32 V off, where 0.25 was allowed and predicting no change gives 0.44. That supports a large change's direction, and not its size. The other quantities are unchecked. No measured shift was compared for W.", "limits": "There is no silicon channel, gate metal or fixed charge, and the layer was put at the interface by hand. The potentials have no explicit long-range electrostatics. PET-MAD's energies favour large dipoles more than r²SCAN's do, so it probably exaggerates differences between layers. The slab's free faces can set its gap. The melt's height is fixed by an assumed volume for each oxide, which the added thickness mostly repeats.", "note": "This is one small glass. Its step scatters from glass to glass by 0.6 to 1.2 V, depending on the layer, so only the mean of many is a prediction. A state's shares are as the DFT code divides it among the atoms, and another division would give other shares.", "zero_of_the_shifts": "The blank only adds HfO₂ to HfO₂, which should shift nothing, yet its vacuum step lies 0.26 ± 0.05 V from that of the stack with no layer, for an unknown cause. So the zero of these shifts is unsure by about that much, and those from the blank were mostly more negative than the measured ones. This layer's mean shift is negative from the blank and positive from the stack with no layer, so the calculation doesn't show which way it moves a threshold.", "threshold_shift_of_all_cells_V": {"mean": -0.252, "standard_error": 0.067, "cells": 127, "mean_from_the_stack_with_no_layer": 0.016}, "r2SCAN": {"vacuum_step_hafnia_less_silica_eV": 0.037, "slab_gap_eV": 2.652, "highest_filled_state_shares": {"O": 0.95, "Si": 0.0, "Hf": 0.05, "Mg": 0.0, "W": 0.0}, "lowest_empty_state_shares": {"O": 0.39, "Si": 0.01, "Hf": 0.03, "Mg": 0.02, "W": 0.56}, "threshold_shift_V": -1.596, "largest_force_left_eV_per_angstrom": 0.128, "dopants": {"Mg": {"effective_coordination_number": 4.07, "oxygen_bond_angstrom": 2.01, "share_of_its_oxygens_on_Si": 0.56, "share_of_its_oxygens_on_Hf": 0.39}, "W": {"effective_coordination_number": 4.73, "oxygen_bond_angstrom": 1.839, "share_of_its_oxygens_on_Si": 0.2, "share_of_its_oxygens_on_Hf": 0.5}}, "Si_O_Si_bridges": 41, "oxygens_on_one_Si": 13, "O_O_bonds": 0}, "structure_from_the_learned_potentials": {"cell_angstrom": [10.5, 10.5, 29.0], "elements": "O O Si O O O O Si Si O O Si O O O Si O O Si Si Si O O Si O O O Si O O Si Si O O O O O Si Si O O O Si Si O O Si O O Si O O O O O O O O O Si O Si Si O O O O Si Si O O Si O Hf O Hf O Hf Hf O O Hf Hf O O O O Hf O O O O O O O Hf O Hf O Hf O Hf O O Hf O O Hf O O O Hf O Hf O O O O O Hf O O O Hf O O O O Hf Hf O Hf Hf Hf O O O Hf O O O O O Hf Mg O W Mg O W O O O Mg O Mg O O O O Mg Mg O O", "tags": "01110100010100111001001000001100110001001010111011101010000110101111011111221112112122221122211211111212211122222222111112111212122112122221122211111111111111111111", "positions_angstrom": [[2.293, 9.936, 7.343], [7.414, 0.351, 10.677], [3.435, 6.873, 11.34], [2.566, 1.927, 16.041], [10.026, 10.475, 7.548], [1.225, 7.782, 17.952], [7.614, 9.796, 6.239], [3.198, 8.731, 6.749], [0.568, 2.601, 8.816], [3.476, 2.631, 10.597], [9.346, 1.275, 5.451], [3.685, 1.089, 11.296], [1.461, 1.271, 8.824], [9.196, 4.045, 5.583], [2.605, 5.959, 15.126], [5.933, 5.99, 9.975], [4.682, 7.016, 10.338], [6.15, 9.936, 8.395], [1.002, 10.329, 8.243], [6.349, 3.256, 14.679], [3.392, 6.002, 7.625], [3.493, 7.612, 7.901], [8.096, 5.986, 13.616], [0.441, 7.893, 5.948], [5.853, 1.203, 6.433], [0.282, 7.858, 7.59], [1.754, 5.787, 7.691], [6.083, 5.442, 6.89], [2.785, 5.291, 10.878], [4.727, 0.324, 10.34], [0.398, 6.431, 8.4], [9.341, 2.633, 6.372], [7.008, 6.178, 11.178], [0.058, 4.46, 14.84], [2.081, 8.043, 5.676], [0.166, 2.857, 7.274], [4.703, 9.292, 6.267], [3.91, 4.054, 10.051], [6.062, 10.117, 6.778], [10.09, 9.16, 5.367], [4.079, 1.158, 12.808], [6.029, 2.026, 8.894], [4.238, 1.739, 16.059], [9.2, 10.286, 6.143], [0.841, 9.396, 9.576], [1.454, 3.844, 9.357], [1.356, 9.393, 11.114], [9.614, 5.577, 7.805], [4.842, 2.756, 14.944], [3.768, 6.949, 14.373], [9.823, 2.571, 9.876], [6.267, 6.156, 8.333], [3.82, 6.458, 12.83], [4.55, 5.86, 6.424], [2.285, 0.206, 11.314], [10.116, 6.56, 5.436], [7.469, 5.895, 6.117], [5.995, 3.833, 6.894], [8.076, 2.392, 7.352], [6.201, 0.52, 9.659], [2.346, 8.03, 11.271], [9.087, 5.544, 6.228], [9.623, 3.124, 11.391], [3.85, 4.76, 8.595], [0.087, 7.237, 15.235], [4.9, 4.93, 17.89], [5.391, 4.501, 10.457], [1.189, 4.887, 10.551], [6.465, 2.39, 7.376], [8.373, 4.104, 11.582], [0.472, 6.24, 10.002], [7.455, 5.152, 12.427], [2.997, 7.352, 19.733], [8.098, 1.042, 19.535], [4.683, 0.651, 21.623], [8.175, 1.913, 23.202], [4.963, 2.136, 17.468], [1.249, 6.183, 19.516], [4.63, 6.039, 19.448], [6.421, 3.064, 23.631], [8.212, 4.884, 18.055], [6.42, 3.694, 18.076], [9.921, 4.499, 22.1], [8.684, 10.041, 14.058], [4.682, 5.901, 21.618], [9.928, 0.623, 23.576], [1.172, 0.656, 21.619], [4.677, 7.161, 23.2], [9.864, 2.117, 19.865], [8.162, 10.237, 18.013], [9.931, 8.314, 23.629], [8.178, 8.629, 21.816], [4.68, 8.628, 21.811], [6.365, 2.174, 19.61], [4.342, 0.218, 15.568], [4.676, 1.913, 23.202], [8.195, 2.349, 17.845], [3.014, 8.82, 18.401], [7.478, 2.052, 14.742], [8.161, 0.236, 15.802], [6.726, 9.396, 16.188], [1.173, 1.914, 23.201], [1.644, 10.406, 17.763], [1.172, 3.38, 21.81], [1.174, 7.164, 23.196], [4.662, 10.132, 18.23], [10.012, 1.748, 15.618], [9.78, 3.508, 18.37], [6.432, 0.623, 23.574], [4.675, 3.375, 21.807], [2.924, 5.871, 23.562], [9.928, 9.751, 22.103], [8.171, 5.907, 21.619], [2.924, 4.494, 22.097], [8.172, 3.38, 21.812], [1.167, 5.904, 21.616], [4.621, 7.812, 17.624], [2.833, 4.908, 19.944], [6.54, 10.068, 19.988], [9.886, 8.773, 18.272], [2.795, 10.037, 20.014], [2.925, 8.311, 23.628], [6.441, 4.789, 19.946], [4.618, 1.128, 19.524], [10.084, 4.754, 19.932], [6.426, 5.871, 23.575], [3.319, 8.479, 14.499], [6.425, 8.313, 23.633], [6.431, 8.904, 18.285], [6.431, 9.746, 22.105], [8.183, 0.656, 21.621], [1.242, 1.074, 19.553], [8.114, 6.264, 19.51], [6.424, 4.498, 22.102], [6.405, 4.132, 13.273], [9.923, 3.065, 23.629], [2.925, 0.622, 23.57], [8.177, 7.161, 23.203], [2.924, 3.063, 23.627], [8.196, 7.689, 17.946], [10.051, 10.028, 19.838], [1.177, 8.631, 21.805], [9.922, 5.872, 23.572], [2.928, 9.747, 22.102], [9.299, 2.851, 14.238], [6.327, 7.316, 19.602], [0.997, 0.908, 16.255], [8.753, 0.12, 12.115], [1.408, 10.498, 14.711], [0.874, 5.745, 15.709], [0.14, 9.369, 12.17], [2.912, 2.084, 19.602], [0.704, 2.181, 17.775], [6.912, 6.04, 15.141], [9.562, 1.975, 12.494], [3.243, 10.412, 13.971], [0.418, 4.148, 11.727], [6.766, 4.249, 15.909], [0.669, 5.188, 17.458], [5.221, 6.899, 15.022], [4.933, 8.847, 15.759], [10.434, 9.147, 14.201], [10.068, 9.877, 16.402], [9.94, 7.262, 19.723]]}, "structure_after_r2SCAN": {"cell_angstrom": [10.5, 10.5, 29.0], "elements": "O O Si O O O O Si Si O O Si O O O Si O O Si Si Si O O Si O O O Si O O Si Si O O O O O Si Si O O O Si Si O O Si O O Si O O O O O O O O O Si O Si Si O O O O Si Si O O Si O Hf O Hf O Hf Hf O O Hf Hf O O O O Hf O O O O O O O Hf O Hf O Hf O Hf O O Hf O O Hf O O O Hf O Hf O O O O O Hf O O O Hf O O O O Hf Hf O Hf Hf Hf O O O Hf O O O O O Hf Mg O W Mg O W O O O Mg O Mg O O O O Mg Mg O O", "tags": "01110100010100111001001000001100110001001010111011101010000110101111011111221112112122221122211211111212211122222222111112111212122112122221122211111111111111111111", "positions_angstrom": [[2.293, 9.936, 7.343], [7.459, 0.397, 10.609], [3.455, 6.982, 11.322], [2.506, 2.69, 15.806], [10.026, 10.475, 7.548], [1.317, 8.722, 17.744], [7.614, 9.796, 6.239], [3.198, 8.731, 6.749], [0.568, 2.601, 8.816], [3.527, 2.68, 10.538], [9.346, 1.275, 5.451], [3.772, 1.159, 11.254], [1.461, 1.271, 8.824], [9.196, 4.045, 5.583], [2.923, 6.483, 15.111], [5.928, 6.103, 9.957], [4.646, 7.094, 10.248], [6.15, 9.936, 8.395], [1.002, 10.329, 8.243], [6.256, 3.68, 14.476], [3.392, 6.002, 7.625], [3.493, 7.612, 7.901], [8.352, 5.642, 13.505], [0.441, 7.893, 5.948], [5.853, 1.203, 6.433], [0.282, 7.858, 7.59], [1.754, 5.787, 7.691], [6.083, 5.442, 6.89], [2.797, 5.344, 10.915], [4.752, 0.317, 10.304], [0.398, 6.431, 8.4], [9.341, 2.633, 6.372], [7.017, 6.391, 11.135], [0.348, 5.044, 14.762], [2.081, 8.043, 5.676], [0.166, 2.857, 7.274], [4.703, 9.292, 6.267], [3.943, 4.124, 10.072], [6.062, 10.117, 6.778], [10.09, 9.16, 5.367], [4.267, 1.322, 12.723], [6.029, 2.026, 8.894], [4.133, 2.331, 15.937], [9.2, 10.286, 6.143], [0.882, 9.422, 9.584], [1.434, 3.859, 9.382], [1.399, 9.5, 11.122], [9.614, 5.577, 7.805], [4.78, 3.113, 14.679], [4.06, 7.392, 14.254], [9.813, 2.546, 9.842], [6.267, 6.156, 8.333], [4.003, 6.693, 12.781], [4.55, 5.86, 6.424], [2.374, 0.282, 11.325], [10.116, 6.56, 5.436], [7.469, 5.895, 6.117], [5.995, 3.833, 6.894], [8.076, 2.392, 7.352], [6.219, 0.532, 9.64], [2.32, 8.089, 11.278], [9.087, 5.544, 6.228], [9.528, 3.231, 11.283], [3.85, 4.76, 8.595], [0.36, 7.828, 14.967], [4.949, 5.883, 17.655], [5.412, 4.618, 10.455], [1.194, 4.931, 10.556], [6.465, 2.39, 7.376], [8.256, 4.214, 11.211], [0.499, 6.291, 9.994], [7.449, 5.206, 12.222], [3.075, 8.434, 19.559], [8.179, 2.055, 19.286], [4.757, 1.771, 21.379], [8.249, 3.032, 22.958], [4.874, 2.947, 17.248], [1.342, 7.234, 19.298], [4.717, 7.094, 19.167], [6.495, 4.184, 23.387], [8.227, 5.929, 17.609], [6.436, 4.622, 17.858], [9.995, 5.618, 21.856], [8.666, 10.343, 13.924], [4.756, 7.02, 21.374], [10.002, 1.742, 23.332], [1.246, 1.776, 21.375], [4.751, 8.28, 22.956], [9.945, 3.211, 19.648], [8.252, 11.259, 17.704], [10.004, 9.433, 23.385], [8.252, 9.748, 21.572], [4.754, 9.747, 21.567], [6.366, 3.166, 19.362], [4.085, 0.729, 15.679], [4.75, 3.033, 22.958], [8.237, 3.399, 17.69], [3.086, 9.83, 18.191], [7.458, 2.582, 14.542], [8.202, 0.868, 15.509], [6.686, 10.214, 16.015], [1.246, 3.033, 22.957], [1.524, 11.296, 17.601], [1.246, 4.5, 21.566], [1.248, 8.284, 22.952], [4.781, 11.028, 18.187], [9.934, 2.428, 15.324], [9.82, 4.517, 18.118], [6.506, 1.742, 23.33], [4.749, 4.494, 21.564], [2.998, 6.991, 23.318], [10.002, 10.87, 21.859], [8.245, 7.026, 21.375], [2.997, 5.614, 21.853], [8.246, 4.499, 21.568], [1.24, 7.024, 21.372], [4.658, 8.681, 17.464], [2.92, 5.983, 19.695], [6.734, 11.087, 19.765], [10.005, 9.774, 18.114], [2.837, 11.14, 19.758], [2.999, 9.43, 23.384], [6.566, 5.817, 19.669], [4.594, 2.157, 19.295], [10.043, 5.847, 19.65], [6.5, 6.991, 23.331], [3.56, 8.915, 14.268], [6.499, 9.432, 23.389], [6.543, 9.9, 18.112], [6.505, 10.866, 21.861], [8.257, 1.775, 21.377], [1.26, 2.132, 19.308], [8.224, 7.245, 19.226], [6.498, 5.617, 21.858], [6.236, 4.43, 13.001], [9.997, 4.184, 23.385], [2.999, 1.741, 23.326], [8.251, 8.28, 22.96], [2.998, 4.182, 23.383], [8.324, 8.703, 17.744], [10.052, 11.128, 19.624], [1.251, 9.75, 21.562], [9.996, 6.992, 23.328], [3.002, 10.866, 21.858], [9.26, 3.718, 14.053], [6.437, 8.323, 19.381], [0.939, 1.685, 16.007], [8.776, 0.337, 12.044], [1.428, 11.196, 14.515], [1.144, 6.378, 15.555], [0.182, 9.599, 12.153], [2.904, 3.164, 19.283], [0.612, 3.076, 17.44], [7.201, 6.447, 15.048], [9.408, 2.243, 12.498], [3.24, 10.828, 13.94], [0.317, 4.252, 11.689], [6.62, 4.735, 15.664], [0.838, 6.062, 17.318], [5.553, 7.441, 14.824], [5.026, 9.4, 15.611], [10.516, 9.72, 14.186], [10.13, 10.565, 16.123], [10.032, 8.327, 19.543]]}, "run_times": ["melt and quench of 2 cells with the learned potential PET-MAD, 64 runs (164 atoms): 1,999 to 5,488 s each on 4 vCPUs (AMD EPYC, Intel Xeon).", "r²SCAN relaxation, 128 runs (164 atoms): 104 to 896 s each on 16 vCPUs (AMD EPYC, Intel Xeon).", "HSE06 single point, 4 runs (164 atoms): 408 to 715 s each on 16 vCPUs (AMD EPYC, Intel Xeon)."]}